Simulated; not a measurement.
{"formula": "Ca2InAl", "space_group": "Fm-3m", "property": "orbital make-up of the electronic states", "method": {"name": "r²SCAN, with Löwdin's projections of the states", "program": "our DFT code", "known_error": "In our tests on 61 crystals, our DFT code and VASP agreed within 0.05 eV on a centre and 1 point on a share nine times in ten, but another choice of orbitals often changes a share by 10 to 60% of itself, and typically moves a centre by 0.1 eV, or by 0.3 for an early metal's d and 0.7 for a metal's p."}, "notes": ["Our DFT code projects the states on free atoms' orbitals, made orthogonal by Löwdin's method, and our own script averages over energy, so counts and shares are approximate.", "A shell's centre is the mean energy of the middle 80% of its filled states, over all its element's atoms, and its marks are the means around their 10% and 90% points. Its count includes its share of the bonds, so a formally empty shell has one too.", "Energies are from the Fermi level, and states are counted down to −17 eV. A shell may have gaps between its marks, so its centre is a mean and needn't be a level. Weight in a distant band can pull a mark far out, and the centre too.", "Densities of states are of both spins, and are converged to about 5%, except beside narrow peaks and in dips. Those at the Fermi level are averaged over about 0.1 eV, so beside a steep edge they take in its tail.", "The rest of the states lies in shells that aren't named, such as most elements' outer s, or in no orbital, as between the atoms. Most metals' empty p shells aren't projected on, so their neighbours' counts and shares take in part of that weight.", "The empty d shell of Ca is projected on for the shares, and not for the counts.", "The d shell of Ca is wide enough to take in part of the neighbours' states, so its weight at the Fermi level can be too high.", "These states are calculated without spin–orbit coupling, which would split In 5p."], "structure": {"cell": {"a": 7.555}, "sites": [["Ca", "8c", 0.25, 0.25, 0.25], ["In", "4a", 0, 0, 0], ["Al", "4b", 0.5, 0.5, 0.5]], "relaxed_in": "r²SCAN", "starting_structure": "a calculated one from the Alexandria database"}, "values": {"filled_shells": {"In 5s": {"electrons_per_atom": 1.6, "centre_eV": -5.37, "lower_mark_eV": -6.6, "upper_mark_eV": -2.6}, "In 5p": {"electrons_per_atom": 2.8, "centre_eV": -1.62, "lower_mark_eV": -4.2, "upper_mark_eV": -0.4}, "Al 3p": {"electrons_per_atom": 2.7, "centre_eV": -1.5, "lower_mark_eV": -4.1, "upper_mark_eV": -0.4}}, "states_at_the_fermi_level_per_eV_per_atom": 0.44, "mean_states_per_eV_per_atom_in_ranges_from_the_fermi_level": {"−1.5 to 0 eV": 0.62, "−0.3 to 0 eV": 0.41, "0 to 0.3 eV": 0.41, "0 to 1.5 eV": 0.46}, "shares_at_the_fermi_level_percent": {"Ca 3d": 37, "Al 3p": 30, "In 5p": 22, "In 5s": 3, "the rest": 7}, "states_at_the_fermi_level_per_eV_per_atom_of_its_element": {"Ca 3d": 0.33, "In 5s": 0.053, "In 5p": 0.39, "Al 3p": 0.54}}, "ground_state": {"method": "r²SCAN", "program": "our DFT code", "energy_above_hull_meV_per_atom": 72, "magnetic_order": "none"}, "notes_on_the_results": {"notes": ["Within 1.5 eV of the Fermi level the density of states, per eV and atom and averaged over about 0.1 eV, is highest (1.04) at −1.45 eV. It stays above half of that from −1.78 to −0.38 eV, which reaches beyond those 1.5 eV. Within 1.5 eV of the Fermi level it is lowest (0.37) at +0.40 eV."]}, "run_times": {"this_property": ["Our DFT code, r²SCAN single point with density of states, 2 runs (4 atoms, 8×8×8 k-mesh, 15×15×15 k-mesh for the density of states): 15 to 16 s each on 4 vCPUs (Intel Xeon).", "Of these, the runs added for the analysis of the shells (methods run: r²SCAN) used 60 vCPU-seconds.", "Of these, the runs added for the analysis of the Fermi level (methods run: r²SCAN) used 64 vCPU-seconds.", "A calculation may also rest on runs that weren't added for it."]}}